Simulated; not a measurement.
{"formula": "CuAuBi", "space_group": "P-3m1", "property": "plasma frequency and Fermi velocity", "method": {"name": "r²SCAN+rVV10", "program": "The DFT code and BoltzTraP2 26.3.1", "known_error": "In our tests on 28 metals, its plasma frequencies missed the measured ones by 13% in the median and were mostly too high, most of all in the magnets Fe and FeSn, at 1.7 and 2.6 times the measured."}, "notes": ["BoltzTraP2 interpolated the bands from 516 irreducible k-points. The sums over the Fermi surface are at 300 K, without spin–orbit coupling. The plasma frequency is Drude's, unscreened. All electrons are taken to have one mean free path λ, which isn't calculated. Correlations that make electrons heavier are left out."], "values": {"plasma_frequency_eV": 6.31, "rms_fermi_velocity_1e5_m_per_s": 10.1, "resistivity_times_mean_free_path_1e-16_ohm_m2": 12.8, "lowest_plasma_frequency_eV": 5.71, "highest_plasma_frequency_eV": 6.59, "resistivity_times_mean_free_path_along_best_axis_1e-16_ohm_m2": 11.6, "resistivity_times_mean_free_path_along_worst_axis_1e-16_ohm_m2": 15.8}, "structure": {"cell": {"a": 4.09, "c": 8.537}, "sites": [["Cu", "2d", "1/3", "2/3", 0.0161], ["Au", "2c", 0, 0, 0.1651], ["Bi", "2d", "1/3", "2/3", 0.6495]], "relaxed_in": "r²SCAN+rVV10", "starting_structure": "a calculated one from the Alexandria database"}, "ground_state": {"method": "r²SCAN+rVV10", "program": "dft", "energy_above_hull_meV_per_atom": 84, "magnetic_order": "none"}, "notes_on_the_results": {"notes": ["The plasma frequency is 6.59 eV in the ab plane and 5.71 along c, with a root mean square of 6.31. On their own k-mesh, these sums have 0.31 states per eV and atom at the Fermi level.", "The resistivity times λ is 11.6 × 10⁻¹⁶ Ω m² in the ab plane and 15.8 along c, with a harmonic mean of 12.8."]}, "run_times": {"this_property": ["r²SCAN+rVV10 single point with band energies (6 atoms, 450 k-points, bands at 98 k-points): 17 s on 4 vCPUs (AMD EPYC).", "r²SCAN+rVV10 single point with band energies, 4 runs (6 atoms, 450 k-points): from 9 s (bands at 320 k-points) to 17 s (bands at 516 k-points) on 16 vCPUs (AMD EPYC), summing to 48 s.", "BoltzTraP2, band interpolation and Boltzmann transport, 3 runs (6 atoms, 5 bands): from 14 s (516 irreducible k-points) to 18 s (98 irreducible k-points) on 4 vCPUs (AMD EPYC), summing to 49 s.", "Together these used 17 vCPU-minutes."]}}